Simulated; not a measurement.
{"formula": "GdFe3(BO3)4", "space_group": "R32", "property": "the elastic constants, and the bulk, shear and Young's moduli", "method": {"name": "small strains, starting from the crystal as relaxed in vdW-DF-cx", "program": "VASP 6.6.1", "run_in": "vdW-DF-cx", "as_run": ["VASP strained the relaxed crystal, in vdW-DF-cx."], "by_quantity": ["bulk modulus: vdW-DF-cx, Hill's mean"], "in_general": "The cell is strained slightly along each independent direction, its atoms are relaxed, and the elastic constants are read from the stresses, in the ground state's own method and magnetic order. The moduli are Hill's means for a dense polycrystal at 0 K. They say how a perfect crystal gives at first, and nothing of when it yields or breaks. Our DFT code, VASP or ABINIT gives the forces and stresses, and our own scripts fit the constants to them. Outside our DFT code they also relax the atoms, and they correct VASP's stress for its cutoff."}, "notes": ["VASP strained the relaxed crystal, in vdW-DF-cx."], "caution": "Some of these results are doubtful; see the notes after them.", "values": {"bulk_modulus_in_GPa": 167, "shear_modulus_in_GPa": 46, "Young's_modulus_in_GPa": 127}, "structure": {"cell": {"a": 9.592, "c": 7.549}, "sites": [["Gd", "3a", 0, 0, 0], ["Fe", "9d", 0.5487, 0, 0], ["B", "3b", 0, 0, 0.5], ["B", "9e", 0.449, 0, 0.5], ["O", "9e", 0.5931, 0, 0.5], ["O", "9e", 0.8556, 0, 0.5], ["O", "18f", 0.0242, 0.2109, 0.1824]], "relaxed_in": "vdW-DF-cx", "starting_structure": "a measured one from the Crystallography Open Database"}, "notes_on_the_results": {"notes": ["Elastic constants in GPa (atoms relaxed under strains of about 1%, x along a and y in the plane of a and b): C₁₁ = 300, C₁₂ = 183, C₁₃ = 104, C₃₃ = 195, C₄₄ = 40.6, C₁₄ = 26.8.", "A polycrystal, by Hill's mean: bulk modulus 167 GPa, shear modulus 46.1 GPa, Young's modulus 127 GPa, Poisson's ratio 0.37. The crystal is so anisotropic that the mean is only a rough guide, since Reuss's and Voigt's bounds put the shear modulus between 37.3 and 54.9 GPa."]}, "run_times": {"this_calculation": ["The learned potential PET-OMat, finite-difference Hessian to precondition DFT's relaxation, 5 runs (40 atoms): 13 to 18 s each on 4 vCPUs (AMD EPYC), summing to 81 s.", "VASP, vdW-DF-cx relaxation in a fixed cell for the elastic constants, 5 runs (40 atoms, 50 k-points, spin-polarised): from 44 min to 2.2 h (both of those: 4 steps) on 32 vCPUs, summing to 7.5 h.", "Together these used 240 vCPU-hours."]}}